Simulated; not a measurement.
{"step": "Ir(EtCp)(chd)* → Ir(chd)* + (EtCp)*", "abbreviations": {"EtCp": "ethylcyclopentadienyl, C7H9", "chd": "1,3-cyclohexadiene, C6H8"}, "face": "Ir(211)", "about": "Part of a network of reactions for the thermal atomic layer deposition of Ir on itself. The slab was cut from the crystal at rev-vdW-DF2's lattice (a = 3.859 Å), and is 8.5 Å thick, with its lowest 50% of atoms held. It has (111) terraces three atoms wide, between (100) steps. In rev-vdW-DF2's tests of this slab with Cl, CO and an adatom, a finer k-mesh than the energies' moved an energy of adsorption by up to 0.008 eV (0.4%), a wider cell (where the site was the same) by 0.009 eV (0.5%), and more held layers by 0.02 eV (1.2%), where the percentages are of those energies' mean size.", "method": "Plane-wave PAW DFT in our DFT code. rev-vdW-DF2 made the structures and vibrations, from starts that learned potentials proposed, and r²SCAN+rVV10, optB88-vdW and RPBE are single points on those structures. optB88-vdW is close kin to rev-vdW-DF2, so their agreement shows little, and RPBE has no dispersion, so it binds large fragments too weakly. A star marks what is adsorbed. Each fragment is alone in its cell on a clean face, where a film that grows is crowded and rough. Energies are electronic, with no zero-point energy unless they say so. The slab is Ir120, with its lowest 60 atoms held, in a cell of 1.82 nm² by 27.5 Å, with a dipole correction. Its k-mesh is 2×2 shifted for structures and 2×2 shifted for energies, which are extrapolated from a Gaussian smearing of 0.2 eV. Each energy had a search for lower electronic states. rev-vdW-DF2's also tested for a magnet, and the other methods have spin only where it found one. Wavenumbers are with the slab held still, so by the reduced mass the stretch of a bond to one of its atoms is too low, by up to about half where that atom is much the lighter. Reactants and products are each at their lowest found, and apart, from runs that aren't among those timed here. For a metal complex that any cycle doses, a whole silane, H2, O2, O3 and N2O, that is only among the forms in which it lands from the gas. Free molecules and solids were relaxed in rev-vdW-DF2 too, in cells and meshes of their own, and each method has one cutoff for them and the slab. Atoms count as bonded within 1.22 times the sum of their covalent radii plus 0.1 Å, and hollows of different stacking aren't told apart.", "search": "The learned potential PET-MAD began 32 scans, and refined the lowest, which it also tried at 24 other places. Another learned potential climbed from 32 copies of the lowest tops. DFT tried 2 of the lowest paths, and a lower one may exist. Moves between sites and conformers are taken to be faster than the step. One calculator jumped between all these structures, which is the likely cause of any warning on its trajectory's energy.", "known_errors": ["Against 15 barriers of small molecules on Ru, Rh, Ir and NiAl, derived from measurements (three are those of functionals that match molecular beams, one of them RPBE), the mean absolute error was 0.41 eV (46% of the mean size) in rev-vdW-DF2, 0.50 (55%) in r²SCAN+rVV10, 0.35 (39%) in optB88-vdW and 0.16 (18%) in RPBE. On average rev-vdW-DF2 put the 7 from the gas 0.56 eV (77%) too low, the 5 splittings on the surface 0.29 eV (31%) too low and the 3 recombinations 0.28 eV (22%) too high. In rev-vdW-DF2, 29 differences between them of over 0.2 eV (0.87 on average) were 58% off, and 86% had the right sign. So rev-vdW-DF2 missed our pass mark (0.2 eV and 25%, with differences under 50% off and 85% right in sign). RPBE met it. Trends between faces are barely tested. No measured case had a halogen, a precursor or a large ligand, or was on Mo or a silicide.", "In all 26 whole reactions that were checked against tabulated enthalpies (of metal halides, carbonyls and RuO₄), all four methods put the way from the gaseous precursor to the film too far uphill, by a mean 1.6 to 1.9 eV a molecule (47% to 57% of the mean size). Their spread doesn't show this error, and how it's shared among the steps is unknown.", "A random 162 steps were searched again on PET-MAD alone, about three times as hard and from another seed. In rev-vdW-DF2 its top was over 0.1 eV lower (about 14% of a typical barrier) in 24, and that much higher in 11. Only 10 of the lower ones were converged saddles that lead to the products, and those were at most 0.5 eV lower.", "As a test of the program alone, VASP made r²SCAN+rVV10 single points on the same structures for 1099 steps of smaller fragments without spin. Its barriers differed from our DFT code's by a mean 0.004 eV (0.6% of their mean size), and by at most 0.03."], "outcome": "The top is a saddle that was converged on DFT's forces, with a negative curvature along its mode. DFT relaxations from its two sides gave the structures before and after it. Those could stop at 0.05 eV/Å, so either may be a shelf and no true minimum.", "top_above_the_reactants_eV": {"rev-vdW-DF2": 0.11, "r²SCAN+rVV10": 0.11, "optB88-vdW": 0.11, "RPBE": 0.08, "range": "0.03 eV, 29% of their mean size (0.00 eV without RPBE)"}, "top_above_the_free_molecule_eV": {"rev-vdW-DF2": -4.86, "r²SCAN+rVV10": -5.58, "optB88-vdW": -4.73, "RPBE": -1.83, "range": "3.75 eV, 88% of their mean size (0.85 eV without RPBE)", "signs": "agree"}, "reaction_energy_eV": {"rev-vdW-DF2": -1.4, "r²SCAN+rVV10": -1.47, "optB88-vdW": -1.41, "RPBE": -1.57, "range": "0.17 eV, 12% of their mean size (0.07 eV without RPBE)", "signs": "agree"}, "rates": {"about": "By transition-state theory, at kT/h over the highest in free energy of the top and the two sides, with no tunnelling, diffusion or count of equivalent paths. Where two fragments meet, a constant is per site, and is to be multiplied by both coverages. The adsorbate's atoms vibrate harmonically on a rigid slab, with imaginary modes and those under 50 cm⁻¹ raised to that, which understates the entropy of what is loosely bound.", "°C": [200, 300, 400], "forward": {"rev-vdW-DF2_zero_point_change_to_the_top_eV": -0.04, "rev-vdW-DF2_prefactor_over_the_top_at_300_°C_per_s": "5.7e+12", "log10_rate_constant_per_s": {"rev-vdW-DF2": [11.9, 12.1, 12.3], "r²SCAN+rVV10": [11.9, 12.1, 12.3], "optB88-vdW": [12.0, 12.1, 12.3], "RPBE": [12.2, 12.3, 12.4], "range": [0.3, 0.2, 0.1], "range_without_RPBE": [0.1, 0.0, 0.0]}}, "backward": {"rev-vdW-DF2_zero_point_change_to_the_top_eV": -0.03, "rev-vdW-DF2_prefactor_over_the_top_at_300_°C_per_s": "6.8e+12", "log10_rate_constant_per_s": {"rev-vdW-DF2": [-2.9, -0.1, 1.8], "r²SCAN+rVV10": [-3.7, -0.8, 1.3], "optB88-vdW": [-3.0, -0.2, 1.8], "RPBE": [-4.5, -1.4, 0.7], "range": [1.6, 1.3, 1.1], "range_without_RPBE": [0.8, 0.7, 0.5]}}, "from_the_gas": {"about": "Of an ideal gas that is trapped at every collision, and then either leaves or takes this step, on 15 sites a nm².", "collisions_per_site_and_s_at_10_Pa": [4200.0, 3800.0, 3500.0], "log10_chance_per_collision": {"rev-vdW-DF2": [0.0, 0.0, 0.0], "r²SCAN+rVV10": [0.0, 0.0, 0.0], "optB88-vdW": [0.0, 0.0, 0.0], "RPBE": [0.0, 0.0, 0.0], "range": [0.0, 0.0, 0.0], "range_without_RPBE": [0.0, 0.0, 0.0]}}}, "in_rev-vdW-DF2": {"apart": {"Ir(EtCp)(chd)*": "Ir to 5 Ir; C to 1 Ir (×5)", "Ir(chd)*": "Ir to 5 Ir; C to 1 Ir (×2)", "(EtCp)*": "C to 1 Ir (×5)"}, "along_the_path": {"before": {"eV_against_the_top_on_the_structures_mesh": -0.11, "parting_Ir1–C12_Å": 2.29, "bonded": "Ir to 5 Ir; C to 1 Ir (×5)"}, "top": {"eV_against_the_top_on_the_structures_mesh": 0.0, "parting_Ir1–C12_Å": 2.69, "bonded": "Ir to 5 Ir; C to 1 Ir (×5)"}, "after": {"eV_against_the_top_on_the_structures_mesh": -1.1, "parting_Ir1–C12_Å": 3.82, "bonded": "Ir to 5 Ir; C to 1 Ir (×6)"}}, "at_the_top": {"bonds_to_the_slab_Å": {"Ir1–Ir(s)": [2.61, 2.7, 2.73, 2.76, 2.76], "C9–Ir(s)": [2.23], "C10–Ir(s)": [2.18], "C14–Ir(s)": [2.16], "C16–Ir(s)": [2.12], "C30–Ir(s)": [2.11]}, "own_bonds_Å": {"C2–C6": 1.53, "C6–C9": 1.51, "C9–C10": 1.46, "C10–C12": 1.48, "C12–C14": 1.48, "C9–C16": 1.49, "C14–C16": 1.53, "Ir1–C18": 2.25, "Ir1–C20": 2.15, "C18–C20": 1.42, "Ir1–C22": 2.21, "C20–C22": 1.44, "C22–C24": 1.52, "C24–C27": 1.54, "C18–C30": 1.49, "C27–C30": 1.53, "C30–H31": 1.15}, "bader_charge_e": -0.15, "bader_charges_e": {"Ir1": 0.19, "C2": 0.01, "C6": 0.07, "C9": -0.09, "C10": -0.1, "C12": -0.09, "C14": -0.09, "C16": -0.11, "C18": -0.07, "C20": -0.1, "C22": -0.09, "C24": 0.05, "C27": 0.05, "C30": -0.12}, "work_function_eV": {"clean": 5.53, "with_it": 4.46}, "d_band_centre_of_the_bonded_atoms_when_clean_eV": -2.08, "largest_move_of_a_slab_atom_Å": 0.11, "wavenumbers_cm-1": "142i 47 60 84 94 100 117 132 137 159 173 215 224 254 256 305 337 358 362 375 427 436 457 516 524 570 579 625 641 732 758 774 812 816 821 839 846 868 884 897 902 927 941 945 947 969 995 1003 1018 1027 1040 1070 1101 1111 1120 1161 1163 1170 1211 1220 1226 1244 1257 1273 1301 1318 1328 1339 1357 1382 1400 1411 1416 1425 1433 1436 2344 2876 2886 2892 2920 2927 2951 2967 2989 2991 2993 3022 3034 3039 3051 3068 3081", "structure_Å": "Ir1 0.00 0.00 0.90; C2 7.10 -1.89 2.64; H3 7.88 -1.74 3.40; H4 7.50 -1.59 1.66; H5 6.88 -2.98 2.60; C6 5.85 -1.08 2.99; H7 6.09 -0.01 2.98; H8 5.54 -1.32 4.03; C9 4.64 -1.31 2.12; C10 3.57 -0.33 2.01; H11 3.64 0.64 2.52; C12 2.27 -1.04 1.90; H13 1.59 -0.94 2.75; C14 2.61 -2.41 1.48; H15 1.89 -3.20 1.72; C16 4.07 -2.66 1.83; H17 4.27 -3.47 2.55; C18 -0.54 1.90 1.99; H19 0.04 2.77 1.67; C20 0.06 0.93 2.84; H21 1.07 1.07 3.24; C22 -0.71 -0.28 2.97; H23 -0.24 -1.14 3.46; C24 -2.21 -0.18 3.21; H25 -2.42 -0.51 4.24; H26 -2.75 -0.89 2.55; C27 -2.74 1.25 3.01; H28 -3.83 1.24 2.86; H29 -2.54 1.82 3.94; C30 -2.03 1.96 1.86; H31 -2.35 3.07 1.88; Ir(s) -0.21 1.40 -1.39; Ir(s) 0.33 -1.31 -1.33; Ir(s) 2.20 0.53 -0.67; Ir(s) -2.45 0.95 0.06; Ir(s) -1.89 -1.76 0.03; Ir(s) 4.60 -0.36 0.09; Ir(s) 2.76 -2.22 -0.66; Ir(s) 5.15 -3.12 0.07"}}, "notes": ["Whatever has over nine atoms other than H is in a wider cell than the rest. Each energy is taken against its own cell's clean slab."], "doubts": ["Some of these results are doubtful; see the notes after them."], "notes_on_the_results": {"doubts": ["Ir(EtCp)(chd)* has a ring that lies on the slab, and holds its Ir by only one carbon, so it's well on the way to splitting."]}, "run_times": ["a search for a fragment's poses with the learned potential PET-MAD (151 atoms): 2,101 s on 16 vCPUs (AMD EPYC).", "a search for a step's saddles with the learned potential PET-MAD (151 atoms): 1,944 s on 16 vCPUs (Intel Xeon).", "rev-vdW-DF2 search for a saddle and its ends in our DFT code, with the learned potential PET-MAD choosing the steps (151 atoms): 2,639 s on 16 vCPUs (AMD EPYC).", "rev-vdW-DF2 relaxation of a slab in our DFT code (120 atoms): 117 s on 16 vCPUs (AMD EPYC).", "rev-vdW-DF2 single point on a slab in our DFT code, with a search for lower electronic states, 3 runs (120 to 151 atoms): 104 to 712 s each on 16 vCPUs (AMD EPYC, Intel Xeon).", "r²SCAN+rVV10 single point on a slab in our DFT code, with a search for lower electronic states, 2 runs (120 to 151 atoms): 311 to 1,060 s each on 16 vCPUs (AMD EPYC, Intel Xeon).", "optB88-vdW single point on a slab in our DFT code, with a search for lower electronic states, 2 runs (120 to 151 atoms): 120 to 352 s each on 16 vCPUs (AMD EPYC, Intel Xeon).", "RPBE single point on a slab in our DFT code, with a search for lower electronic states, 2 runs (120 to 151 atoms): 76 to 178 s each on 16 vCPUs (AMD EPYC, Intel Xeon).", "searches for saddles and their ends with a learned potential, and not DFT (151 atoms): 40 s on one shared H100.", "rev-vdW-DF2 force constants of an adsorbate by finite differences in our DFT code, 6 runs (151 atoms): 1,592 to 4,204 s each on 16 vCPUs (AMD EPYC, Intel Xeon)."]}